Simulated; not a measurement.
{"formula": "Sr5V3O12F", "space_group": "P6_3/m", "property": "surface energy and band edges", "of": {"face": "(1 0 -1 1)", "termination": "half a plane of O, with Sr at 0.46 Å, O at 0.90 Å, half a plane of O at 0.99 Å and SrVO at 1.41 Å beneath it as cut"}, "method": {"name": "r²SCAN on a slab, with HSE06 for the band edges that are marked so", "program": "dft", "known_error": "In our tests on ten faces, ionisation energies were on average 0.4 eV off in HSE06 and 0.8 in r²SCAN, and up to 1.1 and 1.7 too low (MgO), and seven faces' affinities 0.3 and 0.4 eV off on average, and up to 0.9 and 1.2; the surface energy is untested."}, "notes": ["The band edges are the crystal's own, and leave out the face's states in the gap.", "The cut isn't flat, but goes round some atoms.", "The cut breaks 14.0 Sr–O (2.52 to 2.78 Å) and 1.8 Sr–F (2.45 Å) bonds per nm², for the two new faces together.", "The slab is bare and stoichiometric. A learned potential (PET-OMat) chose its cut and starting positions, from which r²SCAN relaxed it, with its middle held. A reconstruction may have been missed.", "The remaining notes are on the crystal's structure and ground state.", "In our tests on thirteen oxides of pentavalent V, the gap in r²SCAN was from 13% narrower than the measured one to 30% wider, and more often wider."], "caution": "Some of these results are doubtful; see the notes after them.", "structure": {"cell": {"a": 10.008, "c": 7.43}, "sites": [["Sr", "4f", "1/3", "2/3", 0.0011], ["Sr", "6h", 0.0097, 0.2494, 0.25], ["V", "6h", 0.3991, 0.3678, 0.25], ["O", "6h", 0.1656, 0.6825, 0.25], ["O", "6h", 0.5297, 0.1268, 0.25], ["O", "12i", 0.0918, 0.3411, 0.5675], ["F", "2a", 0, 0, 0.25]], "relaxed_in": "r²SCAN", "starting_structure": "a calculated one from the Materials Project", "slab": {"atoms": 126, "thickness_A": 16.9, "surface_cell": {"a": 10.01, "b": 12.46, "gamma": 66.3}}}, "values": {"surface_energy_J_per_m2": 0.74, "ionisation_energy_eV": 6.33, "electron_affinity_eV": 1.92, "ionisation_energy_hse06_eV": 7.07, "electron_affinity_hse06_eV": 1.41, "gap_at_face_eV": 4.05, "filled_surface_states_above_valence_top_eV": 0.37, "tensile_surface_stress_averaged_over_directions_N_per_m": 0.1, "outer_atoms_move_out_from_slab_middle_A": {"O": -0.07}}, "ground_state": {"method": "r²SCAN", "program": "dft", "energy_above_hull_meV_per_atom": 0, "magnetic_order": "none"}, "notes_on_the_results": {"notes": ["Relaxing forms new Sr–F bonds of 2.56 Å in place of severed ones.", "It moves F atoms by up to 1.3 Å, so the values are of a face that has rearranged, and may no longer end as it was cut."]}, "run_times": {"this_property": ["The learned potential PET-OMat, first guess at the structure, which DFT may not use (42 atoms): 9 s on 4 vCPUs (AMD EPYC).", "The learned potential PET-OMat, screening and relaxations of candidate slabs, 4 runs: from 2.6 min (at most 128 atoms, 1 face) to 18 min (at most 200 atoms, 6 faces) on 16 vCPUs (AMD EPYC), summing to 38 min.", "r²SCAN relaxation in a fixed cell, 5 runs (cell with vacuum): from 30 s (84 atoms, 4 k-points, 5 steps) to 1.8 min (126 atoms, 4 k-points, 6 steps) on 16 vCPUs (AMD EPYC), summing to 4.6 min.", "r²SCAN single point, 7 runs (cell with vacuum): from 14 s (84 atoms, 4 k-points) to 59 s (126 atoms, 4 k-points) on 16 vCPUs (AMD EPYC), summing to 3.2 min.", "r²SCAN single point, 3 runs (42 atoms): from 25 s (16 k-points) to 49 s (20 k-points) on 4 vCPUs (AMD EPYC), summing to 1.7 min.", "r²SCAN single point with band energies, 2 runs (126 atoms, 4 k-points, cell with vacuum): 58 s (bands at 6 k-points) and 1.7 min (bands at 14 k-points) on 16 vCPUs (AMD EPYC).", "r²SCAN single point with band energies (42 atoms, 12 k-points, bands at 1 k-point): 19 s on 4 vCPUs (AMD EPYC).", "HSE06 single point with band energies (42 atoms, 12 k-points, bands at 6 k-points): 81 s on 16 vCPUs (AMD EPYC).", "HSE06 single point, 2 runs (84 atoms, cell with vacuum): 84 s (2 k-points) and 97 s (4 k-points) on 16 vCPUs (AMD EPYC).", "Together these used 14 vCPU-hours.", "These runs were for 3 cuts of its faces together."]}}